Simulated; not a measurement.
{"formula": "Nb3I7Br", "space_group": "Cm", "property": "relaxed structure and formation energy", "method": {"name": "r²SCAN+rVV10", "program": "our DFT code", "known_error": "On layered crystals in our tests, it missed measured formation enthalpies by 0.08 eV per atom and volumes by 1.9% on average. Its competing phases and elements may have used any of our builds. Put on one zero, their energies agreed within 0.13 meV per atom in nine of ten, but about one magnetic run in fifty ended in another state."}, "notes": ["A learned potential took the relaxation's first steps, and DFT finished it. No distortion of lower symmetry was looked for, except any that an order of spins or orbitals brings, so the crystal may be unstable against one.", "The values with spin–orbit coupling rest on a further run, with no atom moved and the spins started along c. All the others leave it out. In our tests on six compounds, our DFT code and VASP differed by 0.01 eV per atom on average in the coupling's effect on the formation energy.", "The hull is built from a list of measured and predicted phases of these elements, in the same method. Most of those were relaxed by a learned potential and then loosely by DFT, which in a few left the potential's cell as it was.", "In our tests the cohesive energies of 22 transition metals missed by 0.4 eV per atom on average, and a compound carries its elements' errors in proportion.", "A label such as Nb1 counts that element's sites, in the structure's order.", "The formation energy is relative to bcc Nb, solid I₂ and solid Br₂.", "Our list of phases has no other structure of this formula, so none was compared.", "Its gap is called direct or indirect in the zone of the magnetic cell, which is twice as large as the crystal's primitive cell and folds its bands.", "r²SCAN+rVV10 can choose the wrong magnetic order, or give one to a crystal that really has none."], "caution": "Some of these results are doubtful; see the notes after them.", "values": {"formation_energy_eV_per_atom": -0.699, "energy_above_hull_meV_per_atom": 17, "cohesive_energy_eV_per_atom": 3.61, "band_gap_eV": 0.45, "gap_is_direct": false, "least_direct_gap_eV": 0.56, "density_g_per_cm3": 5.97, "volume_Å3_per_atom": 31.55, "magnetic_order": "antiferromagnetic", "kind_of_order_is_decided_in_this_method": true, "net_moment_μB_per_formula_unit": 0.0, "formation_energy_with_spin_orbit_eV_per_atom": -0.685, "band_gap_with_spin_orbit_eV": 0.41, "dimensions_of_bonding": 2, "is_polar": true, "nearest_neighbours_Å": {"Nb–Br": 2.59, "Nb–I": 2.75}, "neighbours": {"Nb1 and Nb2": "1 Br at 2.59 Å, 5 I at 2.75 to 3.05 Å and 2 Nb at 2.95 Å [NbBrI₅ octahedron, uneven bonds, angles 78 to 112°]", "I1 and I4": "2 Nb at 2.75 to 2.76 Å (65° apart)", "I2 and I5": "2 Nb at 2.92 to 2.94 Å (104 to 105° apart)", "I3": "3 Nb (2 at 3.04 and 1 at 3.05 Å)", "Br": "3 Nb at 2.59 Å"}, "lowest_mixture_of_other_formulas": [{"formula": "Nb3I8", "space_group": "R-3m", "share_of_atoms": 0.875, "formation_energy_eV_per_atom": -0.658, "structure_is_from": "the Materials Project"}, {"formula": "Nb3Br8", "space_group": "R-3m", "share_of_atoms": 0.125, "formation_energy_eV_per_atom": -1.123, "structure_is_from": "the Materials Project"}], "energy_above_that_mixture_meV_per_atom": 17}, "structure": {"cell": {"a": 13.133, "b": 7.582, "c": 9.521, "beta": 132.93}, "sites": [["Nb", "2a", 0, 0, 0], ["Nb", "4b", 0.1951, 0.1947, 0.0014], ["I", "2a", 0.4313, 0, 0.275], ["I", "2a", 0.5173, 0, 0.781], ["I", "2a", 0.9, 0, 0.21], ["I", "4b", 0.1807, 0.2499, 0.2735], ["I", "4b", 0.2698, 0.2455, 0.7761], ["Br", "2a", -0.0072, 0, 0.7212]], "relaxed_in": "r²SCAN+rVV10", "before_relaxation": {"source": "a calculated one from the Alexandria database", "space_group": "Cm", "cell": {"a": 13.224, "b": 7.632, "c": 9.913, "beta": 130.31}, "sites": [["Nb", "2a", 0, 0, 0], ["Nb", "4b", 0.196, 0.1961, 0.0002], ["I", "2a", 0.4193, 0, 0.2542], ["I", "2a", 0.5278, 0, 0.7942], ["I", "2a", 0.8896, 0, 0.1904], ["I", "4b", 0.1707, 0.2486, 0.2539], ["I", "4b", 0.2815, 0.2459, 0.7931], ["Br", "2a", 0.0055, 0, 0.7419]]}}, "notes_on_the_results": {"notes": ["Through its 5 I and 1 Br, each Nb shares edges with 4 Nb.", "The strongest bonds, judged by their lengths, form layers, and the shortest contact between those is I–Br at 3.84 Å.", "In r²SCAN+rVV10, a gap as narrow as this crystal's is often half the real one, or less."]}, "run_times": {"relaxation_and_ground_state": ["The learned potential PET-MAD, first guess at the structure, which DFT may not use (11 atoms): 13 s on 4 vCPUs (AMD EPYC).", "Our DFT code, r²SCAN+rVV10 single point, 2 runs (11 atoms): 19 s (60 k-points, light settings) and 31 s (3×3×3 k-mesh, spin-polarised) on 4 vCPUs (Intel Xeon).", "Our DFT code, r²SCAN+rVV10 single point, 20 runs (spin-polarised): from 12 s (11 atoms, 60 k-points, light settings) to 49 s (11 atoms, 96 k-points, light settings) on 16 vCPUs, summing to 9.0 min.", "Our DFT code, r²SCAN+rVV10 relaxation, 4 runs (spin-polarised): from 32 s (11 atoms, 108 k-points, 2 steps) to 72 s (22 atoms, 60 k-points, 4 steps) on 16 vCPUs (Intel Xeon), summing to 3.5 min.", "Our DFT code, r²SCAN+rVV10 single point with band energies, 3 runs (22 atoms, spin-polarised): from 30 s (16 k-points, bands at 11 k-points) to 2.6 min (60 k-points, bands at 64 k-points) on 16 vCPUs, summing to 4.3 min.", "Our DFT code, r²SCAN+rVV10+SOC single point with band energies (22 atoms, 16 k-points, bands at 11 k-points): 2.1 min on 16 vCPUs (Intel Xeon).", "Together these used 5.1 vCPU-hours."]}}